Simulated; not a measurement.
{"formula": "NaSr3NbO6", "space_group": "R-3c", "property": "band gap", "method": {"name": "HSE06, without phonons or spin–orbit coupling, but for the values that name the coupling", "program": "dft"}, "notes": ["Coordinates of k are in the reciprocal axes of the conventional cell."], "structure": {"cell": {"a": 9.781, "c": 11.579}, "sites": [["Na", "6a", 0, 0, 0.25], ["Sr", "18e", 0.3522, 0, 0.25], ["Nb", "6b", 0, 0, 0], ["O", "36f", 0.0256, 0.1792, 0.4004]], "relaxed_in": "r²SCAN", "starting_structure": "a calculated one from the Materials Project"}, "values": {"band_gap_eV": 4.95, "gap_type": "direct", "valence_top_at": "zone-boundary point k = (0.5, 0.5, 0)", "conduction_bottom_at": "zone-boundary point k = (0.5, 0.5, 0)", "least_direct_gap_eV": 4.95, "band_gap_with_spin_orbit_eV": 4.93}, "ground_state": {"method": "r²SCAN", "program": "dft", "energy_above_hull_meV_per_atom": 0, "band_gap_eV": 3.9, "magnetic_order": "none"}, "notes_on_the_results": {"notes": ["The conduction bands are as low at Γ, to within 0.01 eV.", "The gap with spin–orbit coupling is HSE06's, less the 0.02 eV that the coupling takes from the gap in r²SCAN on this structure."], "on_the_method": {"known_error": "In our tests on 35 oxides of early transition metals to which it gave over 4 eV, HSE06's gap was always wider than the measured one, mostly an edge of absorption, by 1.0 eV on average."}}, "run_times": {"this_property": ["HSE06 single point with band energies (22 atoms, 3×3×3 k-mesh, bands at 3 k-points): 25 s on 16 vCPUs (AMD EPYC).", "r²SCAN+SOC single point with band energies (22 atoms, 32 k-points, with a search for the band edges over many further k-points): 18 s on 16 vCPUs (AMD EPYC).", "Together these used 11 vCPU-minutes.", "Of these, the runs added for a study of the band edges with spin–orbit coupling (methods run: r²SCAN+SOC) used 4.8 vCPU-minutes.", "A calculation may also rest on runs that weren't added for it."]}}